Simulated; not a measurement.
{"formula": "ScPd9Ga2", "space_group": "P4/mmm", "property": "orbital make-up of the electronic states", "method": {"name": "r²SCAN, with Löwdin's projections of the states", "program": "our DFT code", "known_error": "In our tests on 61 crystals, our DFT code and VASP agreed within 0.05 eV on a centre and 1 point on a share nine times in ten, but another choice of orbitals often changes a share by 10 to 60% of itself, and typically moves a centre by 0.1 eV, or by 0.3 for an early metal's d and 0.7 for a metal's p."}, "notes": ["Our DFT code projects the states on free atoms' orbitals, made orthogonal by Löwdin's method, and our own script averages over energy, so counts and shares are approximate.", "A shell's centre is the mean energy of the middle 80% of its filled states, over all its element's atoms, and its marks are the means around their 10% and 90% points. Its count includes its share of the bonds, so a formally empty shell has one too.", "Energies are from the Fermi level, and states are counted down to −12 eV, or −17 for Sc 3d, Ga 4s and Ga 4p. A shell may have gaps between its marks, so its centre is a mean and needn't be a level. Weight in a distant band can pull a mark far out, and the centre too.", "Densities of states are of both spins, and are converged to about 5%, except beside narrow peaks and in dips. Those at the Fermi level are averaged over about 0.1 eV, so beside a steep edge they take in its tail.", "The rest of the states lies in shells that aren't named, such as most elements' outer s, or in no orbital, as between the atoms. Most metals' empty p shells aren't projected on, so their neighbours' counts and shares take in part of that weight.", "The d shell of Sc is wide enough to take in part of the neighbours' states, so its weight in the filled states and at the Fermi level can be too high."], "structure": {"cell": {"a": 3.937, "c": 11.619}, "sites": [["Sc", "1a", 0, 0, 0], ["Pd", "1c", 0.5, 0.5, 0], ["Pd", "2e", 0, 0.5, 0.5], ["Pd", "2h", 0.5, 0.5, 0.3355], ["Pd", "4i", 0, 0.5, 0.1731], ["Ga", "2g", 0, 0, 0.339]], "relaxed_in": "r²SCAN", "starting_structure": "a calculated one from the Alexandria database"}, "values": {"filled_shells": {"Sc 3d": {"electrons_per_atom": 1.7, "centre_eV": -2.47, "lower_mark_eV": -4.6, "upper_mark_eV": -0.5}, "Pd 4d": {"electrons_per_atom": 9.3, "centre_eV": -2.7, "lower_mark_eV": -4.5, "upper_mark_eV": -0.8}, "Ga 4s": {"electrons_per_atom": 1.2, "centre_eV": -6.2, "lower_mark_eV": -8.3, "upper_mark_eV": -0.5}, "Ga 4p": {"electrons_per_atom": 1.9, "centre_eV": -3.83, "lower_mark_eV": -5.6, "upper_mark_eV": -1.2}}, "states_at_the_fermi_level_per_eV_per_atom": 0.74, "mean_states_per_eV_per_atom_in_ranges_from_the_fermi_level": {"−1.5 to 0 eV": 1.21, "−0.3 to 0 eV": 1.0, "0 to 0.3 eV": 0.46, "0 to 1.5 eV": 0.23}, "shares_at_the_fermi_level_percent": {"Pd 4d": 76, "Ga 4s": 4, "Sc 3d": 4, "Ga 4p": 4, "the rest": 12}, "states_at_the_fermi_level_per_eV_per_atom_of_its_element": {"Sc 3d": 0.34, "Pd 4d": 0.75, "Ga 4s": 0.19, "Ga 4p": 0.16}}, "ground_state": {"method": "r²SCAN", "program": "our DFT code", "energy_above_hull_meV_per_atom": 33, "magnetic_order": "none"}, "notes_on_the_results": {"notes": ["Within 1.5 eV of the Fermi level the density of states, per eV and atom and averaged over about 0.1 eV, is highest (2.17) at the lower end of that range. Within 1.5 eV of the Fermi level it is lowest (0.13) at +0.50 eV."]}, "run_times": {"this_property": ["Our DFT code, r²SCAN single point with density of states (12 atoms, 243 k-points, 1,734-point k-mesh for the density of states): 24 s on 16 vCPUs (AMD EPYC)."]}}